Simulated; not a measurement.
{"formula": "Fe5O3F7", "space_group": "C2", "property": "relaxed structure and formation energy", "method": {"name": "r²SCAN+U (U = 2.5 eV on Fe)", "program": "dft", "known_error": "On oxides and halides with a U in our tests, it missed measured formation enthalpies by 0.03 eV per atom and volumes by 1% on average. Its competing phases and elements may have used any of our builds. Put on one zero, their energies agreed within 0.13 meV per atom in nine of ten, but about one magnetic run in fifty ended in another state."}, "notes": ["A learned potential took the relaxation's first steps, and DFT finished it. No distortion of lower symmetry was looked for, except any that an order of spins or orbitals brings, so the crystal may be unstable against one.", "The hull is built from a list of measured and predicted phases of these elements, in the same method. Most of those were relaxed by a learned potential and then loosely by DFT, which in a few left the potential's cell as it was.", "The energies of the metals with a U, and of O₂, F₂ and Cl₂, each have a shift that is fitted to measured formation enthalpies.", "In our tests on fluorides of Cr and Co, the method favoured the metal's higher valence by about 0.2 eV per metal atom, which bears on the energy above the hull.", "A label such as Fe1 counts that element's sites, in the structure's order.", "The formation energy is relative to Fe's fitted energy, O₂'s fitted energy and F₂'s fitted energy.", "In our tests on five chlorides and bromides, the gap in r²SCAN with a U was up to 1.5 eV too narrow. We have tested no fluoride, whose gap may be several eV too narrow.", "r²SCAN+U can choose the wrong magnetic order, or give one to a crystal that really has none."], "caution": "Some of these results are doubtful; see the notes after them.", "values": {"formation_energy_eV_per_atom": -2.251, "energy_above_hull_meV_per_atom": 35, "band_gap_eV": 0.87, "gap_is_direct": true, "least_direct_gap_eV": 0.87, "density_g_per_cm3": 4.44, "volume_Å3_per_atom": 11.47, "magnetic_order": "ferrimagnetic", "kind_of_order_is_decided_in_this_method": true, "net_moment_μB_per_formula_unit": 0.0, "dimensions_of_bonding": 3, "is_polar": true, "nearest_neighbours_Å": {"Fe–O": 1.84, "Fe–F": 1.97}, "neighbours": {"Fe1": "2 O at 1.93 Å and 4 F (2 at 1.98 and 2 at 2.08 Å) [FeO₂F₄ octahedron, angles 80 to 100°]", "Fe2, Fe3, Fe4 and Fe6": "2 O at 1.84 to 2.03 Å and 4 F at 1.97 to 2.20 Å [FeO₂F₄ octahedron, uneven bonds, angles 78 to 110°]", "Fe5": "1 O at 1.92 Å and 5 F (1 at 2.09, 2 at 2.10 and 2 at 2.12 Å) [FeOF₅ octahedron, angles 80 to 99°]", "O1, O2 and O3": "3 Fe at 1.84 to 2.03 Å", "F1, F2, F4, F5 and F6": "3 Fe at 1.97 to 2.13 Å", "F3, F7 and F8": "3 Fe at 2.05 to 2.20 Å"}, "shortest_distances_of_other_pairs_Å": {"Fe–Fe": 3.01}, "lowest_mixture_of_other_formulas": [{"formula": "FeF2", "space_group": "P4_2/mnm", "share_of_atoms": 0.4, "formation_energy_eV_per_atom": -2.537, "structure_is_from": "the Materials Project"}, {"formula": "Fe2O3", "space_group": "R-3c", "share_of_atoms": 0.333, "formation_energy_eV_per_atom": -1.703, "structure_is_from": "the Materials Project"}, {"formula": "FeF3", "space_group": "R-3c", "share_of_atoms": 0.267, "formation_energy_eV_per_atom": -2.638, "structure_is_from": "the Materials Project"}], "energy_above_that_mixture_meV_per_atom": 35}, "structure": {"cell": {"a": 6.581, "b": 6.721, "c": 15.565, "beta": 89.79}, "sites": [["Fe", "2a", 0, 0, 0], ["Fe", "2b", 0, 0.4727, 0.5], ["Fe", "4c", 0.0014, 0.0224, 0.3942], ["Fe", "4c", 0.0263, 0.4905, 0.6931], ["Fe", "4c", 0.0287, 0.5003, 0.8989], ["Fe", "4c", 0.0214, 0.9971, 0.1997], ["O", "4c", -0.0017, 0.3115, 0.4003], ["O", "4c", 0.1791, 0.9986, 0.0979], ["O", "4c", 0.1964, 0.999, 0.2931], ["F", "2a", 0, 0.2941, 0], ["F", "2a", 0, 0.7055, 0], ["F", "4c", 0.0035, 0.7021, 0.599], ["F", "4c", 0.007, 0.2965, 0.7955], ["F", "4c", 0.0087, 0.7006, 0.7941], ["F", "4c", 0.2029, 0.0079, 0.5009], ["F", "4c", 0.2115, 0.9996, 0.9007], ["F", "4c", 0.2155, 0.0023, 0.7124]], "relaxed_in": "r²SCAN+U (U = 2.5 eV on Fe)", "before_relaxation": {"source": "a calculated one from the Materials Project", "space_group": "C2", "cell": {"a": 6.726, "b": 6.911, "c": 15.709, "beta": 90.03}, "sites": [["Fe", "2a", 0, 0, 0], ["Fe", "2b", 0, 0.4738, 0.5], ["Fe", "4c", 0.0069, 0.0155, 0.3947], ["Fe", "4c", 0.0199, 0.4884, 0.693], ["Fe", "4c", 0.0206, 0.5002, 0.8991], ["Fe", "4c", 0.024, 0.9958, 0.1985], ["O", "4c", 0.0017, 0.3158, 0.4004], ["O", "4c", 0.1769, 0.9986, 0.0968], ["O", "4c", 0.1971, 0.9998, 0.2933], ["F", "2a", 0, 0.2965, 0], ["F", "2a", 0, 0.7033, 0], ["F", "4c", 0.0028, 0.6925, 0.5983], ["F", "4c", 0.0037, 0.2987, 0.7965], ["F", "4c", 0.0036, 0.6968, 0.7951], ["F", "4c", 0.1983, 0.0041, 0.5021], ["F", "4c", 0.2022, 0.999, 0.8995], ["F", "4c", 0.2077, 0.0004, 0.7108]]}}, "notes_on_the_results": {"notes": ["Through their 2 O and 4 F, Fe1 to Fe4 and Fe6 each share edges with 2 Fe, and corners with 8 Fe (Fe–O/F–Fe 122 to 147°). Through its 1 O and 5 F, Fe5 shares edges with 2 Fe, and corners with 8 Fe (Fe–O/F–Fe 122 to 134°).", "No other structure of this formula was found to lie lower.", "Occupations of the d shells' natural orbitals, out of 1 for each spin, with U = 2.5 eV on Fe: Fe1, majority 1.00 × 2, 0.99 × 3 and minority 0.28, 0.16, 0.14, 0.09, 0.06; Fe2, majority 1.00 × 3, 0.99 × 2 and minority 0.24, 0.21, 0.13, 0.10, 0.09; Fe3, majority 1.00 × 2, 0.99 × 2, 0.97 and minority 0.97, 0.12, 0.07, 0.05, 0.04; Fe4, majority 1.00, 0.99 × 4 and minority 0.26, 0.19, 0.15, 0.12, 0.07. Other sites are left out.", "The electrons with a U may settle in several states, and this is the lowest that a search found in this cell.", "The band gap is direct, at the zone-boundary point k = (0, 1, 0). Both edges of the gap belong to the spin of the negative moments. The conduction bands are as low at the zone-boundary point k = (0, 1, 0.5), to within 0.01 eV. Here k is in the reciprocal axes of the conventional cell."]}, "run_times": {"relaxation_and_ground_state": ["The learned potential PET-OMat, first guess at the structure, which DFT may not use (30 atoms): 10 s on 4 vCPUs (AMD EPYC).", "r²SCAN+U single point, 98 runs (spin-polarised): from 22 s (30 atoms, 32 k-points, light settings) to 3.7 min (30 atoms, 112 k-points) on 16 vCPUs, summing to 82 min.", "r²SCAN+U single point, 3 runs (30 atoms, light settings): from 22 s to 40 s (both of those: 16 k-points, spin-polarised) on 4 vCPUs (Intel Xeon), summing to 89 s.", "r²SCAN+U search for the lowest filling of the orbitals, 2 runs (30 atoms, 9 k-points, spin-polarised, light settings): 72 s to 16 min each on 4 vCPUs (Intel Xeon).", "r²SCAN+U relaxation, 5 runs (spin-polarised): from 1.8 min (30 atoms, 50 k-points, 7 steps) to 3.9 min (60 atoms, 32 k-points, 8 steps) on 16 vCPUs (Intel Xeon), summing to 14 min.", "r²SCAN+U single point with band energies, 2 runs (30 atoms, 120 k-points, spin-polarised): 1.9 min (bands at 23 k-points) and 3.3 min (bands at 112 k-points) on 16 vCPUs (Intel Xeon).", "Together these used 28 vCPU-hours."]}}